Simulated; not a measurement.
{"series": "Guests in MoP, on the P site", "what_changes": "the guest", "about": "These values are gathered from the members' own records, and the series may have further members that aren't given here. A pair of members is compared in the methods that have both. The methods disagree on it if two put it in opposite orders, each by more than any stated margin, and it's otherwise too close to tell if one is within that margin. Signs are counted likewise. A percentage is null where the mean size is within the margin. Agreement between methods doesn't show that they're right.", "quantities": [{"quantity": "the solution energy from the guest's element, with the replaced atom going to its own pure element, in eV", "methods_and_checks": ["Calculated in the DFT code at 0 K, at r²SCAN's structures, which began from a learned potential's search. The other methods are single points. These solution energies haven't been checked against measurements."], "members": [{"member": "Be", "r²SCAN": 1.68, "PBEsol": 1.64, "RPBE": 1.38, "optB86b-vdW": 1.54}, {"member": "Al", "r²SCAN": 1.77, "PBEsol": 1.83, "RPBE": 1.56, "optB86b-vdW": 1.66}, {"member": "Si", "r²SCAN": 0.8, "PBEsol": 0.73, "RPBE": 0.63, "optB86b-vdW": 0.73}, {"member": "Mn", "r²SCAN": 3.05, "PBEsol": 3.5, "RPBE": 2.94, "optB86b-vdW": 3.23}, {"member": "Fe", "r²SCAN": 3.16, "PBEsol": 3.37, "RPBE": 2.92, "optB86b-vdW": 3.16}, {"member": "Co", "r²SCAN": 3.24, "PBEsol": 3.23, "RPBE": 2.9, "optB86b-vdW": 3.04}, {"member": "Ni", "r²SCAN": 2.7, "PBEsol": 2.61, "RPBE": 2.34, "optB86b-vdW": 2.46}, {"member": "Cu", "r²SCAN": 2.71, "PBEsol": 2.66, "RPBE": 2.43, "optB86b-vdW": 2.53}, {"member": "Zn", "r²SCAN": 2.24, "PBEsol": 2.24, "RPBE": 2.08, "optB86b-vdW": 2.12}, {"member": "Ga", "r²SCAN": 1.58, "PBEsol": 1.59, "RPBE": 1.49, "optB86b-vdW": 1.51}, {"member": "Ge", "r²SCAN": 1.34, "PBEsol": 1.29, "RPBE": 1.23, "optB86b-vdW": 1.24}, {"member": "Ru", "r²SCAN": 4.6, "PBEsol": 4.74, "RPBE": 4.24, "optB86b-vdW": 4.46}, {"member": "Rh", "r²SCAN": 3.6, "PBEsol": 3.71, "RPBE": 3.29, "optB86b-vdW": 3.48}, {"member": "Pd", "r²SCAN": 3.28, "PBEsol": 3.25, "RPBE": 2.97, "optB86b-vdW": 3.09}, {"member": "Ag", "r²SCAN": 4.16, "PBEsol": 4.03, "RPBE": 3.87, "optB86b-vdW": 3.9}, {"member": "Cd", "r²SCAN": 4.03, "PBEsol": 3.97, "RPBE": 3.87, "optB86b-vdW": 3.83}, {"member": "In", "r²SCAN": 3.57, "PBEsol": 3.61, "RPBE": 3.54, "optB86b-vdW": 3.5}, {"member": "Sn", "r²SCAN": 3.15, "PBEsol": 3.2, "RPBE": 3.04, "optB86b-vdW": 3.08}, {"member": "Sb", "r²SCAN": 3.01, "PBEsol": 3.02, "RPBE": 2.89, "optB86b-vdW": 2.94}, {"member": "Os", "r²SCAN": 5.04, "PBEsol": 5.28, "RPBE": 4.67, "optB86b-vdW": 4.96}, {"member": "Ir", "r²SCAN": 4.01, "PBEsol": 4.16, "RPBE": 3.67, "optB86b-vdW": 3.87}, {"member": "Pt", "r²SCAN": 3.11, "PBEsol": 3.2, "RPBE": 2.83, "optB86b-vdW": 2.98}, {"member": "Au", "r²SCAN": 3.63, "PBEsol": 3.57, "RPBE": 3.34, "optB86b-vdW": 3.42}, {"member": "Bi", "r²SCAN": 4.7, "PBEsol": 4.65, "RPBE": 4.55, "optB86b-vdW": 4.52}], "agreement": {"margin": 0.05, "PBEsol against r²SCAN": {"on_each_member's_sign": {"agree": 24, "disagree": 0}, "on_each_pair's_order": {"agree": 252, "disagree": 9, "too_close_to_tell": 15}, "mean_difference": 0.0383, "mean_absolute_difference_as_percent_of_the_mean_size": 3.0, "mean_absolute_difference_in_changes_between_members_as_percent_of_their_mean_size": 10.9}, "RPBE against r²SCAN": {"on_each_member's_sign": {"agree": 24, "disagree": 0}, "on_each_pair's_order": {"agree": 253, "disagree": 6, "too_close_to_tell": 17}, "mean_difference": -0.229, "mean_absolute_difference_as_percent_of_the_mean_size": 7.4, "mean_absolute_difference_in_changes_between_members_as_percent_of_their_mean_size": 9.4}, "optB86b-vdW against r²SCAN": {"on_each_member's_sign": {"agree": 24, "disagree": 0}, "on_each_pair's_order": {"agree": 254, "disagree": 8, "too_close_to_tell": 14}, "mean_difference": -0.121, "mean_absolute_difference_as_percent_of_the_mean_size": 4.4, "mean_absolute_difference_in_changes_between_members_as_percent_of_their_mean_size": 7.5}}}, {"quantity": "the migration barrier of the guest and a vacancy as a pair, along the easiest direction, in eV", "methods_and_checks": ["Calculated in the DFT code at 0 K, at r²SCAN's structures, which began from a learned potential's search. The other methods are single points. In compounds, activation energies were on average 51% off the measured ones, and 9 of 10 were too high. That misses our mark for the values."], "members": [{"member": "Be", "r²SCAN": 2.05, "PBEsol": 2.03, "RPBE": 1.93, "optB86b-vdW": 2.02}, {"member": "Al", "r²SCAN": 1.95, "PBEsol": 1.91, "RPBE": 1.82, "optB86b-vdW": 1.91}, {"member": "Si", "r²SCAN": 1.96, "PBEsol": 1.92, "RPBE": 1.83, "optB86b-vdW": 1.92}, {"member": "Mn", "note": "A host atom's hop limits the path, and atoms can take wrong sites well under its top. Cycles with two host atoms on wrong sites weren't tried, so the barrier is an upper bound. Its own record lists a doubt.", "r²SCAN": 1.84, "PBEsol": 1.8, "RPBE": 1.7, "optB86b-vdW": 1.81}, {"member": "Fe", "note": "A host atom's hop limits the path, and atoms can take wrong sites well under its top. Cycles with two host atoms on wrong sites weren't tried, so the barrier is an upper bound. Its own record lists a doubt.", "r²SCAN": 1.86, "PBEsol": 1.81, "RPBE": 1.71, "optB86b-vdW": 1.82}, {"member": "Co", "note": "A host atom's hop limits the path, and atoms can take wrong sites well under its top. Cycles with two host atoms on wrong sites weren't tried, so the barrier is an upper bound. Its own record lists a doubt.", "r²SCAN": 1.85, "PBEsol": 1.79, "RPBE": 1.69, "optB86b-vdW": 1.8}, {"member": "Ni", "note": "A host atom's hop limits the path, and atoms can take wrong sites well under its top. Cycles with two host atoms on wrong sites weren't tried, so the barrier is an upper bound. Its own record lists a doubt.", "r²SCAN": 1.85, "PBEsol": 1.82, "RPBE": 1.71, "optB86b-vdW": 1.82}, {"member": "Cu", "r²SCAN": 1.92, "PBEsol": 1.91, "RPBE": 1.79, "optB86b-vdW": 1.9}, {"member": "Zn", "r²SCAN": 1.95, "PBEsol": 1.93, "RPBE": 1.82, "optB86b-vdW": 1.92}, {"member": "Ga", "r²SCAN": 1.95, "PBEsol": 1.92, "RPBE": 1.81, "optB86b-vdW": 1.91}, {"member": "Ge", "r²SCAN": 1.93, "PBEsol": 1.89, "RPBE": 1.8, "optB86b-vdW": 1.9}, {"member": "Ru", "note": "A host atom's hop limits the path, and atoms can take wrong sites well under its top. Cycles with two host atoms on wrong sites weren't tried, so the barrier is an upper bound. Its own record lists a doubt.", "r²SCAN": 2.02, "PBEsol": 2.05, "RPBE": 1.94, "optB86b-vdW": 2.08}, {"member": "Rh", "note": "A host atom's hop limits the path, and atoms can take wrong sites well under its top. Cycles with two host atoms on wrong sites weren't tried, so the barrier is an upper bound. Its own record lists a doubt.", "r²SCAN": 1.95, "PBEsol": 1.92, "RPBE": 1.82, "optB86b-vdW": 1.92}, {"member": "Pd", "r²SCAN": 1.74, "PBEsol": 1.71, "RPBE": 1.61, "optB86b-vdW": 1.71}, {"member": "Ag", "r²SCAN": 1.81, "PBEsol": 1.78, "RPBE": 1.68, "optB86b-vdW": 1.78}, {"member": "Cd", "r²SCAN": 1.85, "PBEsol": 1.81, "RPBE": 1.71, "optB86b-vdW": 1.81}, {"member": "In", "r²SCAN": 1.93, "PBEsol": 1.95, "RPBE": 1.85, "optB86b-vdW": 1.91}, {"member": "Sn", "r²SCAN": 2.17, "PBEsol": 2.17, "RPBE": 2.06, "optB86b-vdW": 2.13}, {"member": "Sb", "r²SCAN": 2.42, "PBEsol": 2.4, "RPBE": 2.28, "optB86b-vdW": 2.36}, {"member": "Os", "note": "A host atom's hop limits the path, and atoms can take wrong sites well under its top. Cycles with two host atoms on wrong sites weren't tried, so the barrier is an upper bound. Its own record lists a doubt.", "r²SCAN": 2.21, "PBEsol": 2.27, "RPBE": 2.12, "optB86b-vdW": 2.29}, {"member": "Ir", "note": "A host atom's hop limits the path, and atoms can take wrong sites well under its top. Cycles with two host atoms on wrong sites weren't tried, so the barrier is an upper bound. Its own record lists a doubt.", "r²SCAN": 1.92, "PBEsol": 1.92, "RPBE": 1.79, "optB86b-vdW": 1.9}, {"member": "Pt", "r²SCAN": 1.74, "PBEsol": 1.71, "RPBE": 1.61, "optB86b-vdW": 1.71}, {"member": "Au", "r²SCAN": 1.75, "PBEsol": 1.75, "RPBE": 1.64, "optB86b-vdW": 1.74}, {"member": "Bi", "r²SCAN": 2.62, "PBEsol": 2.56, "RPBE": 2.43, "optB86b-vdW": 2.52}], "agreement": {"margin": 0.05, "PBEsol against r²SCAN": {"on_each_member's_sign": {"agree": 24, "disagree": 0}, "on_each_pair's_order": {"agree": 217, "disagree": 0, "too_close_to_tell": 59}, "mean_difference": -0.0213, "mean_absolute_difference_as_percent_of_the_mean_size": 1.5, "mean_absolute_difference_in_changes_between_members_as_percent_of_their_mean_size": 14.6}, "RPBE against r²SCAN": {"on_each_member's_sign": {"agree": 24, "disagree": 0}, "on_each_pair's_order": {"agree": 218, "disagree": 0, "too_close_to_tell": 58}, "mean_difference": -0.129, "mean_absolute_difference_as_percent_of_the_mean_size": 6.5, "mean_absolute_difference_in_changes_between_members_as_percent_of_their_mean_size": 11.7}, "optB86b-vdW against r²SCAN": {"on_each_member's_sign": {"agree": 24, "disagree": 0}, "on_each_pair's_order": {"agree": 218, "disagree": 0, "too_close_to_tell": 58}, "mean_difference": -0.0271, "mean_absolute_difference_as_percent_of_the_mean_size": 2.0, "mean_absolute_difference_in_changes_between_members_as_percent_of_their_mean_size": 14.9}}}, {"quantity": "the activation energy at a fixed concentration of vacancies, in eV", "methods_and_checks": ["Calculated in the DFT code at 0 K, at r²SCAN's structures, which began from a learned potential's search. The other methods are single points. In compounds, activation energies were on average 51% off the measured ones, and 9 of 10 were too high. That misses our mark for the values."], "members": [{"member": "Be", "r²SCAN": 2.13, "PBEsol": 2.11, "RPBE": 2.0, "optB86b-vdW": 2.1}, {"member": "Al", "r²SCAN": 1.96, "PBEsol": 1.93, "RPBE": 1.83, "optB86b-vdW": 1.93}, {"member": "Si", "r²SCAN": 1.98, "PBEsol": 1.94, "RPBE": 1.84, "optB86b-vdW": 1.94}, {"member": "Mn", "note": "A host atom's hop limits the path, and atoms can take wrong sites well under its top. Cycles with two host atoms on wrong sites weren't tried, so the barrier is an upper bound. Its own record lists a doubt.", "r²SCAN": 1.83, "PBEsol": 1.79, "RPBE": 1.69, "optB86b-vdW": 1.79}, {"member": "Fe", "note": "A host atom's hop limits the path, and atoms can take wrong sites well under its top. Cycles with two host atoms on wrong sites weren't tried, so the barrier is an upper bound. Its own record lists a doubt.", "r²SCAN": 1.85, "PBEsol": 1.81, "RPBE": 1.71, "optB86b-vdW": 1.81}, {"member": "Co", "note": "A host atom's hop limits the path, and atoms can take wrong sites well under its top. Cycles with two host atoms on wrong sites weren't tried, so the barrier is an upper bound. Its own record lists a doubt.", "r²SCAN": 1.84, "PBEsol": 1.82, "RPBE": 1.7, "optB86b-vdW": 1.82}, {"member": "Ni", "note": "A host atom's hop limits the path, and atoms can take wrong sites well under its top. Cycles with two host atoms on wrong sites weren't tried, so the barrier is an upper bound. Its own record lists a doubt.", "r²SCAN": 1.86, "PBEsol": 1.85, "RPBE": 1.72, "optB86b-vdW": 1.84}, {"member": "Cu", "r²SCAN": 1.94, "PBEsol": 1.93, "RPBE": 1.8, "optB86b-vdW": 1.92}, {"member": "Zn", "r²SCAN": 1.96, "PBEsol": 1.95, "RPBE": 1.82, "optB86b-vdW": 1.94}, {"member": "Ga", "r²SCAN": 1.95, "PBEsol": 1.92, "RPBE": 1.81, "optB86b-vdW": 1.92}, {"member": "Ge", "r²SCAN": 1.92, "PBEsol": 1.88, "RPBE": 1.79, "optB86b-vdW": 1.88}, {"member": "Ru", "note": "A host atom's hop limits the path, and atoms can take wrong sites well under its top. Cycles with two host atoms on wrong sites weren't tried, so the barrier is an upper bound. Its own record lists a doubt.", "r²SCAN": 1.02, "PBEsol": 1.04, "RPBE": 0.97, "optB86b-vdW": 1.11}, {"member": "Rh", "note": "A host atom's hop limits the path, and atoms can take wrong sites well under its top. Cycles with two host atoms on wrong sites weren't tried, so the barrier is an upper bound. Its own record lists a doubt.", "r²SCAN": 1.55, "PBEsol": 1.54, "RPBE": 1.43, "optB86b-vdW": 1.53}, {"member": "Pd", "r²SCAN": 1.68, "PBEsol": 1.69, "RPBE": 1.56, "optB86b-vdW": 1.67}, {"member": "Ag", "r²SCAN": 1.75, "PBEsol": 1.74, "RPBE": 1.62, "optB86b-vdW": 1.73}, {"member": "Cd", "r²SCAN": 1.78, "PBEsol": 1.76, "RPBE": 1.65, "optB86b-vdW": 1.76}, {"member": "In", "r²SCAN": 1.86, "PBEsol": 1.88, "RPBE": 1.77, "optB86b-vdW": 1.85}, {"member": "Sn", "r²SCAN": 2.08, "PBEsol": 2.09, "RPBE": 1.98, "optB86b-vdW": 2.05}, {"member": "Sb", "r²SCAN": 2.3, "PBEsol": 2.29, "RPBE": 2.18, "optB86b-vdW": 2.26}, {"member": "Os", "note": "A host atom's hop limits the path, and atoms can take wrong sites well under its top. Cycles with two host atoms on wrong sites weren't tried, so the barrier is an upper bound. Its own record lists a doubt.", "r²SCAN": 1.28, "PBEsol": 1.23, "RPBE": 1.22, "optB86b-vdW": 1.3}, {"member": "Ir", "note": "A host atom's hop limits the path, and atoms can take wrong sites well under its top. Cycles with two host atoms on wrong sites weren't tried, so the barrier is an upper bound. Its own record lists a doubt.", "r²SCAN": 1.42, "PBEsol": 1.41, "RPBE": 1.31, "optB86b-vdW": 1.41}, {"member": "Pt", "r²SCAN": 1.55, "PBEsol": 1.57, "RPBE": 1.45, "optB86b-vdW": 1.56}, {"member": "Au", "r²SCAN": 1.67, "PBEsol": 1.69, "RPBE": 1.56, "optB86b-vdW": 1.67}, {"member": "Bi", "r²SCAN": 2.44, "PBEsol": 2.39, "RPBE": 2.27, "optB86b-vdW": 2.35}], "agreement": {"margin": 0.05, "all methods": {"on_each_member's_sign": {"agree": 24, "disagree": 0}, "on_each_pair's_order": {"agree": 235, "disagree": 0, "too_close_to_tell": 41}}, "PBEsol against r²SCAN": {"on_each_member's_sign": {"agree": 24, "disagree": 0}, "on_each_pair's_order": {"agree": 238, "disagree": 0, "too_close_to_tell": 38}, "mean_difference": -0.0146, "mean_absolute_difference_as_percent_of_the_mean_size": 1.3, "mean_absolute_difference_in_changes_between_members_as_percent_of_their_mean_size": 7.7}, "RPBE against r²SCAN": {"on_each_member's_sign": {"agree": 24, "disagree": 0}, "on_each_pair's_order": {"agree": 241, "disagree": 0, "too_close_to_tell": 35}, "mean_difference": -0.122, "mean_absolute_difference_as_percent_of_the_mean_size": 6.7, "mean_absolute_difference_in_changes_between_members_as_percent_of_their_mean_size": 8.3}, "optB86b-vdW against r²SCAN": {"on_each_member's_sign": {"agree": 24, "disagree": 0}, "on_each_pair's_order": {"agree": 244, "disagree": 0, "too_close_to_tell": 32}, "mean_difference": -0.0192, "mean_absolute_difference_as_percent_of_the_mean_size": 1.6, "mean_absolute_difference_in_changes_between_members_as_percent_of_their_mean_size": 8.9}}}, {"quantity": "the binding energy of the lowest pair of the guest and a vacancy, positive where they attract, in eV", "methods_and_checks": ["Calculated in the DFT code at 0 K, at r²SCAN's structures, which began from a learned potential's search. The other methods are single points. In compounds, activation energies were on average 51% off the measured ones, and 9 of 10 were too high. That misses our mark for the values."], "members": [{"member": "Be", "r²SCAN": -0.08, "PBEsol": -0.08, "RPBE": -0.07, "optB86b-vdW": -0.08}, {"member": "Al", "r²SCAN": -0.01, "PBEsol": -0.02, "RPBE": -0.01, "optB86b-vdW": -0.02}, {"member": "Si", "r²SCAN": -0.02, "PBEsol": -0.02, "RPBE": -0.02, "optB86b-vdW": -0.02}, {"member": "Mn", "note": "A host atom's hop limits the path, and atoms can take wrong sites well under its top. Cycles with two host atoms on wrong sites weren't tried, so the barrier is an upper bound. Its own record lists a doubt.", "r²SCAN": 0.01, "PBEsol": 0.01, "RPBE": 0.01, "optB86b-vdW": 0.02}, {"member": "Fe", "note": "A host atom's hop limits the path, and atoms can take wrong sites well under its top. Cycles with two host atoms on wrong sites weren't tried, so the barrier is an upper bound. Its own record lists a doubt.", "r²SCAN": 0.0, "PBEsol": 0.0, "RPBE": 0.0, "optB86b-vdW": 0.01}, {"member": "Co", "note": "A host atom's hop limits the path, and atoms can take wrong sites well under its top. Cycles with two host atoms on wrong sites weren't tried, so the barrier is an upper bound. Its own record lists a doubt.", "r²SCAN": 0.01, "PBEsol": -0.03, "RPBE": -0.01, "optB86b-vdW": -0.01}, {"member": "Ni", "note": "A host atom's hop limits the path, and atoms can take wrong sites well under its top. Cycles with two host atoms on wrong sites weren't tried, so the barrier is an upper bound. Its own record lists a doubt.", "r²SCAN": -0.01, "PBEsol": -0.04, "RPBE": -0.02, "optB86b-vdW": -0.02}, {"member": "Cu", "r²SCAN": -0.02, "PBEsol": -0.03, "RPBE": -0.01, "optB86b-vdW": -0.02}, {"member": "Zn", "r²SCAN": -0.01, "PBEsol": -0.02, "RPBE": 0.0, "optB86b-vdW": -0.01}, {"member": "Ga", "r²SCAN": 0.0, "PBEsol": -0.01, "RPBE": 0.0, "optB86b-vdW": 0.0}, {"member": "Ge", "r²SCAN": 0.01, "PBEsol": 0.01, "RPBE": 0.01, "optB86b-vdW": 0.01}, {"member": "Ru", "note": "A host atom's hop limits the path, and atoms can take wrong sites well under its top. Cycles with two host atoms on wrong sites weren't tried, so the barrier is an upper bound. Its own record lists a doubt.", "r²SCAN": 1.0, "PBEsol": 1.01, "RPBE": 0.97, "optB86b-vdW": 0.97}, {"member": "Rh", "note": "A host atom's hop limits the path, and atoms can take wrong sites well under its top. Cycles with two host atoms on wrong sites weren't tried, so the barrier is an upper bound. Its own record lists a doubt.", "r²SCAN": 0.39, "PBEsol": 0.38, "RPBE": 0.39, "optB86b-vdW": 0.38}, {"member": "Pd", "r²SCAN": 0.06, "PBEsol": 0.03, "RPBE": 0.05, "optB86b-vdW": 0.03}, {"member": "Ag", "r²SCAN": 0.05, "PBEsol": 0.04, "RPBE": 0.06, "optB86b-vdW": 0.04}, {"member": "Cd", "r²SCAN": 0.07, "PBEsol": 0.05, "RPBE": 0.07, "optB86b-vdW": 0.06}, {"member": "In", "r²SCAN": 0.08, "PBEsol": 0.06, "RPBE": 0.07, "optB86b-vdW": 0.07}, {"member": "Sn", "r²SCAN": 0.09, "PBEsol": 0.08, "RPBE": 0.08, "optB86b-vdW": 0.08}, {"member": "Sb", "r²SCAN": 0.11, "PBEsol": 0.11, "RPBE": 0.1, "optB86b-vdW": 0.1}, {"member": "Os", "note": "A host atom's hop limits the path, and atoms can take wrong sites well under its top. Cycles with two host atoms on wrong sites weren't tried, so the barrier is an upper bound. Its own record lists a doubt.", "r²SCAN": 0.93, "PBEsol": 1.04, "RPBE": 0.9, "optB86b-vdW": 0.99}, {"member": "Ir", "note": "A host atom's hop limits the path, and atoms can take wrong sites well under its top. Cycles with two host atoms on wrong sites weren't tried, so the barrier is an upper bound. Its own record lists a doubt.", "r²SCAN": 0.5, "PBEsol": 0.51, "RPBE": 0.48, "optB86b-vdW": 0.49}, {"member": "Pt", "r²SCAN": 0.19, "PBEsol": 0.14, "RPBE": 0.16, "optB86b-vdW": 0.15}, {"member": "Au", "r²SCAN": 0.08, "PBEsol": 0.06, "RPBE": 0.07, "optB86b-vdW": 0.07}, {"member": "Bi", "r²SCAN": 0.18, "PBEsol": 0.17, "RPBE": 0.16, "optB86b-vdW": 0.17}], "agreement": {"margin": 0.05, "PBEsol against r²SCAN": {"on_each_member's_sign": {"agree": 11, "disagree": 0, "too_close_to_tell": 13}, "on_each_pair's_order": {"agree": 185, "disagree": 0, "too_close_to_tell": 91}, "mean_difference": -0.00667, "mean_absolute_difference_as_percent_of_the_mean_size": 10.7, "mean_absolute_difference_in_changes_between_members_as_percent_of_their_mean_size": 9.9}, "RPBE against r²SCAN": {"on_each_member's_sign": {"agree": 12, "disagree": 0, "too_close_to_tell": 12}, "on_each_pair's_order": {"agree": 196, "disagree": 0, "too_close_to_tell": 80}, "mean_difference": -0.00708, "mean_absolute_difference_as_percent_of_the_mean_size": 6.4, "mean_absolute_difference_in_changes_between_members_as_percent_of_their_mean_size": 5.6}, "optB86b-vdW against r²SCAN": {"on_each_member's_sign": {"agree": 12, "disagree": 0, "too_close_to_tell": 12}, "on_each_pair's_order": {"agree": 187, "disagree": 0, "too_close_to_tell": 89}, "mean_difference": -0.00625, "mean_absolute_difference_as_percent_of_the_mean_size": 7.9, "mean_absolute_difference_in_changes_between_members_as_percent_of_their_mean_size": 6.8}}}]}